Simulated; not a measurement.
{"material": "amorphous As₃₆Se₆₄", "nominal_atomic_percent": {"As": 36.0, "Se": 64.0}, "how_its_cells_were_made": "A learned potential (a NEP) cooled 6 melts of about 100 atoms (starting temperature 1200 K) at 0.7 K/ps, under 0.3 GPa, and another, PET-MAD, annealed them. VASP, in r²SCAN+rVV10 without spin, then relaxed each glass's atoms and volume at 0 K. The melts were cooled under a load, which was chosen to bring six trial glasses near their measured densities. So fast a quench leaves more disorder than a real glass has, and the composition may really crystallise or unmix.", "cell": "Number 5 of 6. One cell's values scatter about the glass's.", "atoms_in_the_cell": {"As": 36, "Se": 64}, "structure": {"method": "A learned potential's quench, last relaxed in r²SCAN+rVV10 by our DFT code.", "cubic_cell_side_angstrom": 14.353, "positions_angstrom": {"As": [[0.71, 6.25, 5.91], [5.36, 9.35, 4.69], [11.04, 7.13, 2.81], [6.22, 1.73, 6.4], [11.66, 10.57, 3.5], [8.62, 11.38, 8.89], [9.78, 5.47, 7.16], [0.05, 4.77, 0.25], [14.17, 12.78, 14.34], [13.27, 9.65, 10.93], [6.82, 8.86, 7.98], [0.49, 2.58, 10.29], [11.42, 11.14, 6.8], [10.9, 3.19, 4.83], [10.34, 8.41, 9.15], [11.92, 1.19, 1.51], [7.77, 5.55, 11.36], [1.86, 0.15, 8.3], [2.04, 9.95, 2.5], [10.59, 5.24, 13.85], [13.95, 3.98, 3.32], [1.34, 5.94, 11.41], [0.72, 9.09, 13.57], [3.73, 13.49, 13.42], [5.58, 13.04, 4.15], [8.9, 14.33, 0.6], [10.13, 14.12, 10.66], [1.48, 11.54, 9.27], [4.04, 0.99, 1.79], [4.24, 6.47, 7.18], [0.41, 12.21, 5.81], [4.81, 5.79, 13.38], [5.02, 4.13, 4.26], [9.38, 11.02, 12.08], [2.7, 7.57, 2.77], [4.3, 13.82, 8.6]], "Se": [[10.58, 12.26, 4.8], [11.17, 1.91, 10.22], [4.06, 4.61, 0.98], [7.35, 14.12, 5.42], [9.74, 9.08, 3.2], [6.43, 7.45, 14.07], [7.13, 3.73, 5.35], [1.32, 9.45, 10.43], [6.06, 14.02, 2.0], [12.67, 9.56, 5.49], [10.79, 0.82, 13.73], [8.16, 10.71, 14.13], [1.76, 4.16, 13.03], [0.74, 2.81, 1.59], [2.98, 8.32, 13.8], [2.03, 8.08, 5.03], [6.8, 11.22, 7.38], [3.33, 10.42, 0.5], [1.99, 6.04, 7.94], [11.3, 7.35, 0.37], [5.11, 7.67, 2.97], [12.79, 12.03, 10.92], [6.88, 1.75, 9.82], [13.01, 13.4, 1.97], [12.52, 3.83, 13.41], [7.31, 11.35, 10.91], [6.58, 7.64, 11.73], [1.52, 4.35, 4.7], [10.0, 4.1, 1.58], [4.46, 8.53, 8.4], [7.05, 7.97, 5.76], [4.2, 1.97, 5.08], [10.56, 6.01, 9.38], [13.1, 12.77, 7.46], [13.98, 7.07, 12.68], [6.3, 4.08, 12.54], [4.3, 1.45, 13.8], [2.0, 2.54, 8.37], [14.02, 4.83, 10.06], [4.75, 0.96, 10.43], [9.01, 5.85, 2.76], [3.79, 11.86, 9.95], [12.19, 11.83, 13.19], [13.08, 1.78, 8.84], [12.71, 8.87, 8.73], [4.91, 4.77, 8.82], [1.87, 10.74, 7.04], [14.34, 9.07, 1.59], [1.66, 14.28, 5.92], [11.89, 4.99, 6.16], [7.14, 5.5, 8.98], [1.83, 13.69, 11.9], [5.97, 3.75, 2.1], [10.55, 1.73, 6.69], [12.95, 2.01, 4.35], [9.23, 13.68, 8.46], [0.15, 0.48, 13.12], [6.71, 10.99, 3.51], [8.33, 1.23, 11.58], [9.87, 0.64, 2.71], [9.01, 3.17, 7.72], [9.46, 12.02, 1.21], [2.61, 13.41, 1.22], [10.2, 8.69, 11.54]]}}, "density": {"method": "The volume that VASP's r²SCAN+rVV10 gave after the learned potential's quench.", "known_error": "It was about 4% under the measured density in 32 chalcogenide glasses and films.", "g_per_cm3": 4.35}, "thermal_conductivity": {"method": "Calculated by the harmonic theory of Allen and Feldman, in r²SCAN+rVV10 without spin, by our plane-wave PAW DFT code. That relaxed the cell's atoms again at its volume, to 0.003 eV/Å, and found its force constants by perturbation theory, at 300 eV and Γ. They were interpolated to 4×4×4 wavevectors, with the long-ranged forces of the Born charges. A mode's diffusivity sums its couplings to the others by the heat flux, and we gave that sum's delta function a Gaussian's standard deviation of 0.37 meV, which is four spacings of the lower half of the modes. The modes have Bose–Einstein statistics, and the structure is frozen at every temperature. Anharmonicity, the long free paths of sound waves, any electrons' heat and a film's interfaces are left out.", "known_error": "It usually reads low, and it failed its check on changes. For about 35 chalcogenide glasses and films at room temperature, it gave a median of about 0.75 of the measured value, and 0.6 to 1.15 for eight in ten. Most bulk selenides read about 0.7, as did Ge₂Sb₂Te₅, the best-measured film, while one laboratory's films and two Te-rich glasses mostly read high. It followed the changes among bulk Ge–Ga–Se glasses, but among like tellurides it did worse than assuming none. Other temperatures are unchecked, and many such glasses soften or crystallise below 600 K.", "at_300_k_w_per_m_k": 0.153, "along_x_y_and_z_at_300_k_w_per_m_k": [0.147, 0.149, 0.163], "by_temperature_w_per_m_k": {"100 K": 0.136, "150 K": 0.145, "200 K": 0.149, "250 K": 0.152, "300 K": 0.153, "400 K": 0.154, "500 K": 0.155, "600 K": 0.155}}, "dielectric_response": {"method": "Perturbation theory in r²SCAN+rVV10 by our DFT code, on one shifted k-point, with the ions' part from the harmonic modes at Γ. One soft mode can dominate that part in a cell.", "known_error": "These weren't checked against measurements, and defect levels in a quenched cell's gap can inflate them. In 99 chalcogenide cells the electronic constant was a median 6% above that of a method in VASP, and the static one 9%.", "electronic_dielectric_constant": 7.91, "static_dielectric_constant": 10.4, "mean_born_charges_e": {"As": 1.63, "Se": -0.92}}, "run_times": ["r²SCAN+rVV10 relaxation, perturbation theory with a field and Allen–Feldman sums in our DFT code (100 atoms): 1,012 s on 16 vCPUs (AMD EPYC)."]}